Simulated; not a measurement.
{"film": "amorphous Ga₂O₃", "defect": "two H in an oxygen vacancy", "method": "Plane-wave PAW DFT in VASP 6.6.1, with the potentials In_d, Ga_d_GW, Zn, O and H, at 450 eV, in a periodic amorphous cell of about 72 metal atoms, made self-consistent at the one k-point (¼, ¼, ¼). Each run begins with a rough one in PBEsol, which in a charged cell gives a BRMIX warning, as it starts from neutral atoms. Every run is a single point at a structure that r²SCAN relaxed in our DFT code, in a cell that a learned potential had quenched. A defect's structure is a minimum from a search about one site. It needn't be the lowest there, nor its charge the stable one. The cell has one defect for about 100 O, and a uniform background cancels any charge. Its O are matched to the perfect film's by the least movement, which also names any vacant site, and a distance from the defect is from the nearest of that site and its H. r²SCAN and LAK are meta-GGAs, and HSE06 is a screened hybrid. A shift is a core electron's binding energy, as XPS sees it, less its element's mean in the perfect cell. An initial-state shift has no hole, and is that of the depth of r²SCAN's 1s level, for the metals too. A shift with the hole comes from the cost in total energy of taking an electron from one atom's O 1s, In 3d, Ga 2p or Zn 2p shell and out of the cell, while the valence electrons relax, without spin, and the atoms and the other core electrons are held. That cost less the 1s level's depth is set against its mean over eight O, or two atoms of that metal, drawn at random from the perfect cell, and the difference is added to the initial-state shift. A defect's cell is aligned with the perfect one on the levels of the half of the atoms that lie furthest from the defect. The atoms described are any hydroxyl's O, the nearest metal to any H on metal and, where electrons are trapped, the nearby metal or pair of metals whose spheres gain most s electrons in r²SCAN. Beside an H, those must also match the metals that hold the electrons in our DFT code. If that leaves no O or no metal, the most changed one is added, which is that within 4 Å whose 1s level the defect moves most, up or down. In, Ga and Zn count as bonded to O within 2.65, 2.35 and 2.5 Å, and to H within 2.45, 2.2 and 2.25, and H to O within 1.3.", "film's_making": "The film is modelled by 8 cubic, periodic and stoichiometric cells of 180 atoms, with no surface and no hydrogen of their own. A learned potential cooled each from a melt, at 10 K/ps from 1,900 to 700 K, at no pressure. r²SCAN relaxed the cells to zero pressure, though a cube keeps a shear stress of about 1 GPa, and aged them: it put a vacancy (neutral, and +2) or a proton at each O, or a hydride beside each metal atom, relaxed, undid that and relaxed again, and kept any form that was over 0.04 eV lower with no O–O or metal–metal bond. A wider search can still find lower ones. A sputtered or ALD film isn't made so, and its structure may differ.", "known_errors": "An initial-state shift can have the wrong sign beside a defect: in our first 450 or so defects, r²SCAN's hole added 0.4 to 1.0 eV at a hydroxyl, and took 0.3 to 1.0 eV from a metal with trapped electrons, 0.2 ± 0.1 from a hydride's metal and 0.1 ± 0.2 from an O beside a vacancy. Beside a charged defect that was alone, with no free carriers, the shifts would be roughly 0.2 eV higher for each positive charge and lower for each negative one, which can be 100% of them, and that isn't added. The few drawn atoms leave the zero of the shifts with a hole unsure by about 0.04 eV, or 8% of a shift of 0.5 eV. In five defects' cells, a cutoff of 600 eV or four k-points moved r²SCAN's shifts by at most 0.01 eV, or 2% of their mean size. Between gases, such shifts were within about 5% of those of PySCF with all electrons, though each metal had only two or three gases. No larger cell was tried, and no second code has repeated a film.", "lab_check": "Against hydroxyls' measured O 1s shifts in eight crystalline hydroxides and oxyhydroxides, r²SCAN's were 14% (0.16 eV) off on average, mostly too small, which passes our bar of 25%. LAK's and HSE06's were 12% off. In amorphous InGaZnO₄, ZnGa₂O₄ and ZnAl₂O₄, seven separations of O 1s from a metal's line, less the same in that metal's own oxide, were 92% (0.23 eV) off in r²SCAN, which misses that bar, though the sources themselves scatter by 0.1 to 0.3 eV. The shifts of metal–metal bonds in GaSe and InSe had the right sign and were 33% too small, but are too few for a test. No shift at a vacancy or a hydride was checked.", "series": "XPS shifts: pairs of H in oxygen vacancies in amorphous Ga₂O₃", "cell": {"name": "cell 5, site 136", "atoms_with_no_defect": "Ga72 O108", "side_Å": 12.87, "film's_density_g/cm³": 5.26}, "charge": "+2", "hydrogen_is": "one H on metal and a hydroxyl", "metals_about_the_vacant_site_in_the_perfect_film": "Ga3", "atoms_within_4_Å_of_the_defect_or_described_below,_by_their_numbers_in_this_cell,_xyz_in_Å": "the vacant site: 0.10 0.27 -0.12; H 179: 0.00 0.00 0.00; H 180: 0.76 -2.35 2.97; O 177: 0.45 -1.43 3.24; O 137: 1.24 -3.88 2.93; Ga 36: 1.33 -0.86 -0.32; Ga 58: -1.75 -0.64 -0.49; Ga 15: 1.83 -0.58 4.16; Ga 35: -1.07 -1.74 4.42; O 90: 2.62 -2.34 4.76; O 150: -0.80 -1.75 -1.76; O 156: -2.43 0.50 0.90; Ga 9: 1.94 -3.87 1.15; Ga 0: 1.45 -3.93 4.97; O 116: -0.23 -3.27 5.36; O 170: -0.86 2.87 -0.03; O 172: 0.98 -2.65 0.08; O 100: 2.06 -0.51 -2.02; Ga 60: 0.96 3.01 -0.08; O 144: 2.84 -0.25 0.58; O 147: 3.38 -2.72 1.76; O 74: 0.02 1.93 -2.55; O 104: -2.39 -1.92 0.70; O 103: 1.61 2.45 1.58; O 84: -2.58 0.17 -1.95; Ga 45: -2.15 2.25 1.16; O 96: -2.43 -2.83 3.62; Ga 61: 4.06 -2.82 3.47; O 122: 2.36 2.59 -1.22; Ga 16: -1.37 0.97 -3.16; Ga 3: -2.01 -4.45 2.90; Ga 25: 0.88 -5.85 3.04; Ga 33: 2.97 1.22 1.75; O 134: -2.08 -0.31 3.65; Ga 26: 2.94 1.10 -2.14; O 161: 3.23 0.32 3.39; Ga 55: 0.03 -3.39 -1.39; O 155: 1.13 0.40 5.48; O 72: 0.80 -5.63 1.14; Ga 12: -2.96 -0.84 2.16; O 125: -0.88 -5.68 3.62; O 133: 2.01 -5.66 4.57; O 140: -1.92 -4.47 1.10; O 139: -1.16 -0.77 6.01", "atoms": [{"line": "O 1s of atom 177", "is": "a hydroxyl's O", "neighbours_(and_how_many_O_each_metal_has)": "Ga at 1.86 Å (4 O), Ga at 1.95 Å (5 O); H at 1.009 Å", "from_the_defect_Å": 1.01, "in_the_perfect_film": "Ga at 1.76 Å (4 O), Ga at 1.83 Å (5 O)", "moved_from_there_Å": 0.15, "initial-state_shift_in_r²SCAN_eV": 0.97, "of_which_the_change_from_the_perfect_film_eV": 2.06, "shift_with_the_hole_eV": {"r²SCAN": 1.39, "LAK": 1.51, "HSE06": 1.43}}, {"line": "Ga 2p of atom 36", "is": "the nearest metal to an H on metal", "neighbours": "O at 1.86, 1.87 and 1.88 Å; H at 1.62 Å; nearest metal Ga at 3.03 Å", "from_the_defect_Å": 1.62, "in_the_perfect_film": "O at 1.83, 1.84, 1.86 and 1.88 Å; nearest metal Ga at 3.00 Å", "moved_from_there_Å": 0.15, "initial-state_shift_in_r²SCAN_eV": 0.69, "of_which_the_change_from_the_perfect_film_eV": 0.43, "shift_with_the_hole_eV": {"r²SCAN": 0.53, "LAK": 0.53, "HSE06": 0.52}}], "other_atoms_within_4_Å": {"columns": "the atom (and its neighbours), its distance from the defect in Å, its initial-state shift in r²SCAN, and the change in that from the perfect film, in eV", "rows": ["O 137 (Ga3) 1.60 -0.35 0.23", "Ga 58 (4 O and 1 H, was 5 O) 1.92 0.54 0.50", "Ga 15 (4 O) 2.39 0.67 0.65", "Ga 35 (5 O) 2.42 -0.16 0.53", "O 90 (Ga4) 2.59 1.64 0.34", "O 150 (Ga3) 2.61 0.05 0.28", "O 156 (Ga3) 2.64 0.20 0.41", "Ga 9 (5 O) 2.64 0.23 0.16", "Ga 0 (5 O) 2.64 0.70 0.27", "O 116 (Ga3) 2.75 0.35 0.20", "O 170 (Ga3) 2.78 0.29 0.37", "O 172 (Ga3) 2.83 0.49 0.01", "O 100 (Ga3) 2.84 0.49 0.14", "Ga 60 (4 O, was 5 O) 2.88 0.66 0.40", "O 144 (Ga3) 2.88 0.45 0.09", "O 147 (Ga3) 2.91 0.37 0.18", "O 74 (Ga2, was Ga3) 2.95 -0.85 -0.71", "O 104 (Ga3) 3.15 0.24 0.23", "O 103 (Ga3) 3.15 0.04 0.18", "O 84 (Ga3) 3.24 0.33 0.07", "Ga 45 (4 O) 3.26 -0.01 0.23", "O 96 (Ga3) 3.29 0.16 0.12", "Ga 61 (4 O) 3.37 0.63 0.15", "O 122 (Ga3) 3.43 0.62 0.22", "Ga 16 (4 O) 3.45 -0.28 -0.29", "Ga 3 (4 O) 3.48 -0.04 0.02", "Ga 25 (5 O) 3.50 -0.14 0.11", "Ga 33 (4 O) 3.55 0.47 0.06", "O 134 (Ga3) 3.56 -0.47 0.26", "Ga 26 (4 O) 3.59 0.48 0.10", "O 161 (Ga3) 3.66 0.70 0.15", "Ga 55 (5 O, was 4 O) 3.66 0.26 0.12", "O 155 (Ga3) 3.75 -0.28 0.11", "O 72 (Ga4) 3.75 0.10 0.31", "Ga 12 (4 O) 3.76 0.31 0.24", "O 125 (Ga3) 3.76 -0.09 0.09", "O 133 (Ga3) 3.88 0.20 0.35", "O 140 (Ga3) 3.89 0.22 0.16", "O 139 (Ga3) 3.93 -0.68 0.10"]}, "initial-state_shifts_in_r²SCAN_of_the_cell's_106_O_other_than_a_hydroxyl's": {"mean_change_from_the_perfect_film_of_the_24_within_4_Å_eV": 0.16, "greatest_eV": {"here": 1.64, "at_the_same_sites_in_the_perfect_film": 1.3}, "number_over_+0.8_eV": {"here": 2, "at_the_same_sites_in_the_perfect_film": 1}}, "rough_addition_to_the_shifts_beside_the_defect_if_it_were_alone,_with_no_background_or_free_carriers,_as_a_point_charge_in_the_film's_calculated_static_permittivity_eV": 0.48, "mean_seconds_for_one_hole_on_16_vCPUs,_with_the_last_two_starting_from_r²SCAN's_orbitals": {"the start in PBEsol": 334, "r²SCAN": 480, "LAK": 417, "HSE06": 3393}, "run_times": ["r²SCAN ground state, with core levels and field gradients, in VASP, 2 runs (180 to 181 atoms): 745 to 764 s each on 16 vCPUs (AMD EPYC).", "single points with a core hole in r²SCAN, then LAK, then HSE06, in VASP, 2 runs (181 atoms): 4,344 to 4,908 s each on 16 vCPUs (AMD EPYC, Intel Xeon).", "LAK ground state, with core levels and field gradients, in VASP (181 atoms): 838 s on 16 vCPUs (AMD EPYC).", "HSE06 ground state, with core levels and field gradients, in VASP (181 atoms): 2,977 s on 16 vCPUs (AMD EPYC)."]}